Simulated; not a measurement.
{"formula": "AgAuS4", "space_group": "P2/c", "property": "band gap", "method": {"name": "HSE06, without phonons or spin–orbit coupling, but for the values that name the coupling", "program": "dft", "known_error": "In our tests on 80 compounds of Cu or Ag, HSE06 missed the measured gap by 0.35 eV on average, and was usually too narrow."}, "notes": ["HSE06's band edges were sought on its k-mesh, at points where the ground state's bands lie at or near their edges, and where its own levels pointed to a narrower gap. So a place that symmetry doesn't fix is usually taken from those bands, and is only rough.", "The change that spin–orbit coupling makes to the gap is from HSE06 made self-consistent with it.", "Coordinates of k are in the reciprocal axes of the conventional cell."], "structure": {"cell": {"a": 8.051, "b": 4.242, "c": 8.661, "beta": 121.95}, "sites": [["Ag", "2e", 0, 0.0151, 0.25], ["Au", "2b", 0.5, 0.5, 0], ["S", "4g", 0.2184, 0.4264, 0.2014], ["S", "4g", 0.2973, 0.1612, 0.0512]], "relaxed_in": "r²SCAN", "starting_structure": "a calculated one from the Open Quantum Materials Database"}, "values": {"band_gap_eV": 1.03, "gap_type": "indirect", "valence_top_at": "near k = (0.02, 0.5, 0.46)", "conduction_bottom_at": "zone-boundary point k = (0, 0.5, 0)", "least_direct_gap_eV": 1.57, "least_direct_gap_at": "zone-boundary point k = (0, 0.5, 0)", "band_gap_with_spin_orbit_eV": 1.05, "least_direct_gap_with_spin_orbit_eV": 1.59}, "ground_state": {"method": "r²SCAN", "program": "dft", "energy_above_hull_meV_per_atom": 14, "band_gap_eV": 0.51, "band_gap_with_spin_orbit_eV": 0.53, "magnetic_order": "none"}, "run_times": {"this_property": ["HSE06 single point with band energies, 2 runs (12 atoms): 21 s (16 k-points, bands at 1 k-point) and 48 s (64 k-points, bands at 9 k-points) on 16 vCPUs (AMD EPYC).", "HSE06+SOC single point with band energies (12 atoms, 16 k-points, bands at 1 k-point): 98 s on 16 vCPUs (AMD EPYC).", "Together these used 45 vCPU-minutes."]}}